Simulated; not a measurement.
{"formula": "TiBr2", "space_group": "P2/c", "property": "relaxed structure and ground state", "method": {"name": "rVV10", "program": "VASP 6.6.1", "in_general": "The crystal is relaxed with density functional theory in VASP, a plane-wave PAW code, using rVV10, a nonlocal van der Waals functional, with spin. DFT starts from a learned potential's guess (PET-MAD or PET-OMat) where that lies near the starting structure, and from the starting structure too where the guess goes far. A few collinear magnetic orders are tried wherever a moment survives, and the relaxation keeps the starting symmetry unless such an order lowers it. All this is at 0 K, for perfectly ordered crystals, without zero-point energy, spin–orbit coupling or a Hubbard U. VASP gives the energies, forces and stresses, and our own optimiser moves the atoms and the cell, with the stress corrected for the finite cutoff.", "caveats": ["The ground state's runs didn't search the filling of the open d or f shell, so a state of lower energy, perhaps with a gap, may have been missed."]}, "caution": "Some of these results are doubtful; see the notes after them.", "values": {"volume_Å3_per_atom": 25.4, "density_g_per_cm3": 4.53, "formation_energy_eV_per_atom": -1.067, "band_gap_eV": 0.06, "least_direct_gap_eV": 0.13, "magnetic_order": "antiferromagnetic", "net_spin_moment_μB_per_formula_unit": 0.0, "largest_atomic_spin_moment_μB": 1.36}, "structure": {"cell": {"a": 6.431, "b": 3.712, "c": 6.386, "beta": 90.74}, "sites": [["Ti", "2e", 0, 0.2203, 0.25], ["Br", "4g", 0.2535, 0.2689, 0.5825]], "relaxed_in": "rVV10", "starting_structure": "a calculated one from the Materials Project", "before_relaxation": {"space_group": "P-3m1", "cell": {"a": 3.881, "c": 6.424}, "sites": [["Ti", "1a", 0, 0, 0], ["Br", "2d", "1/3", "2/3", 0.2349]]}}, "measured": ["Measured at an unlisted temperature, in space group P-3m1: a = 3.629 Å and c = 6.492 Å (Ehrlich et al., Zeitschrift für anorganische und allgemeine Chemie 312, 80, 1961; COD 1535971). The relaxed volume is 2.9% larger. Only the cell is compared, since that entry's coordinates are uncertain. The relaxed crystal is less symmetric than the measured one: its cell's shape differs by strains of up to 2.1%. The measured crystal has half as many atoms in its primitive cell."], "notes_on_the_results": {"notes": ["Relaxed TiBr₂: space group P2/c, 6 atoms in the primitive cell, 25.40 Å³ per atom, 4.53 g/cm³", "The crystal began in space group P-3m1 with 3 atoms in the primitive cell, and lost some of that symmetry.", "Neighbours: Ti has 6 Br (4 at 2.67 and 2 at 2.73 Å) [TiBr₆ octahedron, angles 84 to 96°]. Br has 3 Ti (2 at 2.67 and 1 at 2.73 Å). The shortest Ti–Ti distance is 3.59 Å.", "The strongest bonds, judged by their lengths, form layers, and the shortest contact between those is Br–Br at 3.77 Å.", "DFT ends in this structure from the starting structure.", "Formation energy: −1.067 eV per atom, from hcp Ti (space group P6_3/mmc) and solid Br₂ (space group Cmce).", "Magnetism: antiferromagnetic, with no net moment. Spins are parallel out to 3.59 Å, and opposed in all of the Ti–Ti pairs at 3.71 Å and in all at 3.81 Å. The spins form (110) layers 1.4 to 1.8 Å apart, two up and two down. The moments within atomic spheres, whose radii are about 0.4 of each atom's shortest bond and so grow with it, are Ti ±1.36 μB.", "This is the lowest state found from 12 collinear starts. On one structure close to the final one, rougher runs with fewer k-points give the states these energies in meV per Ti, by the share of Ti–Ti pairs that are opposed: this order (2/3 at 3.70 Å, 1/3 at 6.41 Å and all at 6.43 Å), −61; 2/3 at 3.70 Å, 2/3 at 6.41 Å and none at 6.43 Å, −47; 2/3 at 3.70 Å, 2/3 at 6.41 Å and all at 6.43 Å, −47; parallel, 0. With each relaxed and with the full k-points, this state lies 72 meV per Ti below parallel spins. The list leaves out further states, from +4.9 up.", "By our own fit to the orders' energies, the Ti–Ti pairs at 3.70 Å favour opposed spins, yet this order has 1/3 of them parallel. So a non-collinear order, which this search leaves out, is likely to be lower on the undistorted crystal, although this order's distortion can make up for that.", "Band gap (rVV10): 0.06 eV, indirect. The least direct gap is 0.13 eV. That is in the zone of the magnetic cell, which is twice as large as the crystal's primitive cell and folds its bands."]}, "run_times": {"this_calculation": ["VASP, rVV10 single point, 33 runs (light settings): from 14 s (3 atoms, 243 k-points) to 3.5 min (12 atoms, 48 k-points, spin-polarised) on 16 vCPUs, summing to 39 min.", "The learned potential PET-OMat, finite-difference Hessian to precondition DFT's relaxation, 21 runs: from 8 s to 11 s (both of those: 3 atoms) on 4 vCPUs (Intel Xeon), summing to 3.2 min.", "VASP, rVV10 relaxation, 21 runs: from 38 s (3 atoms, 144 k-points, 3 steps) to 52 min (12 atoms, 576 k-points, spin-polarised, 3 steps) on 16 vCPUs, summing to 4.0 h.", "VASP, rVV10 single point with band energies (12 atoms, 160 k-points, bands at 156 k-points, spin-polarised): 15 min on 16 vCPUs (Intel Xeon).", "Together these used 78 vCPU-hours."]}}